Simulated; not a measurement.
{"formula": "Rb3PmSb2Te6", "space_group": "C2/m", "property": "effective masses", "method": {"name": "r²SCAN+rVV10 without spin–orbit coupling or phonons, as the bare bands' conductivity masses, averaged over each edge's carriers at 300 K", "program": "Our DFT code and BoltzTraP2 26.3.1", "known_error": "We have no test with 4f electrons in the core, and in our tests against HSE06 with spin–orbit coupling, r²SCAN's mean masses were 8% off for the electrons of 12 semiconductors and 13% off for the holes of nine, which were mostly too light."}, "notes": ["A carrier's mass is the harmonic mean over directions.", "The distance to the next band is the least at one k-point, among the states within 0.1 eV of the edge.", "Spin–orbit coupling on its heavy atoms can change the masses markedly.", "Real 4f levels, which are left out, can lie within the gap, and then take the place of a band edge.", "Coordinates of k are in the reciprocal axes of the conventional cell.", "The remaining notes are on the crystal's structure and ground state.", "Pm is calculated as trivalent, with its 4f electrons held in the core, so their moment and levels are left out. Its PAW file is pslibrary's, regenerated with an added f projector that was set by agreement with VASP.", "The ground state leaves out spin–orbit coupling, which may narrow its gap.", "The gap in r²SCAN+rVV10 is typically 20 to 30% too narrow, by our tests."], "structure": {"cell": {"a": 7.845, "b": 13.589, "c": 8.835, "beta": 107.24}, "sites": [["Rb", "2a", 0, 0, 0], ["Rb", "4g", 0, 0.3354, 0], ["Pm", "2d", 0, 0.5, 0.5], ["Sb", "4h", 0, 0.1669, 0.5], ["Te", "4i", 0.2266, 0, 0.7008], ["Te", "8j", 0.2375, 0.3298, 0.7017]], "relaxed_in": "r²SCAN+rVV10", "starting_structure": "a calculated one from the Alexandria database"}, "values": {"electron_mass_mₑ": 0.52, "electron_masses_by_direction_mₑ": {"along a": 0.35, "along b": 0.38, "normal to the ab plane": 3.8}, "electron_density_of_states_mass_mₑ": 0.86, "effective_density_of_conduction_states_at_300_K_per_cm3": 2e+19, "conduction_bottom_at": "zone-boundary point k = (0, 0, 0.5)", "distance_to_the_next_conduction_band_eV": 0.3, "hole_mass_mₑ": 0.72, "hole_masses_by_direction_mₑ": {"along a": 0.46, "along b": 0.51, "normal to the ab plane": 39}, "hole_density_of_states_mass_mₑ": 3.8, "effective_density_of_valence_states_at_300_K_per_cm3": 1.8e+20, "valence_top_at": "zone-boundary point k = (0, 1, 0.5)", "distance_to_the_next_valence_band_eV": 0.15}, "ground_state": {"method": "r²SCAN+rVV10", "program": "our DFT code", "energy_above_hull_meV_per_atom": 5, "magnetic_order_without_4f_moments": "none"}, "run_times": {"this_property": ["Our DFT code, r²SCAN+rVV10 single point with band energies, 6 runs (12 atoms, 3×3×3 k-mesh): from 7 s (bands at 39 k-points) to 48 s (bands at 320 k-points) on 16 vCPUs, summing to 2.7 min.", "BoltzTraP2, band interpolation and Boltzmann transport (12 atoms, 5 bands, 813 irreducible k-points): 24 s on 4 vCPUs (AMD EPYC).", "Together these used 45 vCPU-minutes."]}}